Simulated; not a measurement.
{"series": "B adatoms on faces of Ir", "what_changes": "the face", "about": "These values are gathered from the members' own records, and the series may have further members that aren't given here. A pair of members is compared in the methods that have both. The methods disagree on it if two put it in opposite orders, each by more than any stated margin, and it's otherwise too close to tell if one is within that margin. Signs are counted likewise. A percentage is null where the mean size is within the margin. Agreement between methods doesn't show that they're right.", "quantities": [{"quantity": "barrier for hopping, in the easiest direction, in eV", "methods_and_checks": ["Plane-wave PAW in the DFT code. Sites and paths were searched on a learned potential that was corrected to each member's first method, and were converged in every semilocal one, while any hybrid's values are single points. A barrier for hopping is the highest saddle on the lowest route that was found from the adatom's lowest site to a copy of it, less that site's energy. On flat faces, mostly of metals, r²SCAN+rVV10's barriers have a median error of 26% against 87 measurements, which misses our mark of 20%."], "members": [{"member": "Ir(100)", "r²SCAN+rVV10": 1.744, "PBEsol": 1.804, "RPBE": 1.651}, {"member": "Ir(110)", "note": "Its own record lists a doubt.", "PBEsol": 0.527, "r²SCAN+rVV10": 0.602, "RPBE": 0.604}, {"member": "Ir(111)", "r²SCAN+rVV10": 0.597, "PBEsol": 0.609, "RPBE": 0.576}], "agreement": {"margin": 0.02, "all methods": {"on_each_member's_sign": {"agree": 3, "disagree": 0}, "on_each_pair's_order": {"agree": 2, "disagree": 1}}, "PBEsol against r²SCAN+rVV10": {"on_each_member's_sign": {"agree": 3, "disagree": 0}, "on_each_pair's_order": {"agree": 2, "disagree": 0, "too_close_to_tell": 1}, "mean_difference": -0.001, "mean_absolute_difference_as_percent_of_the_mean_size": 5.0, "mean_absolute_difference_in_changes_between_members_as_percent_of_their_mean_size": 11.8}, "RPBE against r²SCAN+rVV10": {"on_each_member's_sign": {"agree": 3, "disagree": 0}, "on_each_pair's_order": {"agree": 2, "disagree": 0, "too_close_to_tell": 1}, "mean_difference": -0.0373, "mean_absolute_difference_as_percent_of_the_mean_size": 3.9, "mean_absolute_difference_in_changes_between_members_as_percent_of_their_mean_size": 8.3}}}, {"quantity": "adsorption energy, in eV", "methods_and_checks": ["Plane-wave PAW in the DFT code. Sites and paths were searched on a learned potential that was corrected to each member's first method, and were converged in every semilocal one, while any hybrid's values are single points. An adsorption energy is from the clean slab and the free atom, and is negative where the atom binds. Against 26 measured adsorption energies of metal atoms, nearly all on metals, r²SCAN+rVV10's median error is 26% (0.53 eV; always guessing the measured median gives 15%), and it binds too strongly in 21. That misses our mark of 10%."], "members": [{"member": "Ir(100)", "r²SCAN+rVV10": -7.931, "PBEsol": -8.199, "RPBE": -7.252}, {"member": "Ir(110)", "note": "Its own record lists a doubt.", "PBEsol": -7.559, "r²SCAN+rVV10": -7.243, "RPBE": -6.64}, {"member": "Ir(111)", "r²SCAN+rVV10": -6.656, "PBEsol": -6.93, "RPBE": -6.098}], "agreement": {"margin": 0.02, "all methods": {"on_each_member's_sign": {"agree": 3, "disagree": 0}, "on_each_pair's_order": {"agree": 3, "disagree": 0}}, "PBEsol against r²SCAN+rVV10": {"on_each_member's_sign": {"agree": 3, "disagree": 0}, "on_each_pair's_order": {"agree": 3, "disagree": 0}, "mean_difference": -0.286, "mean_absolute_difference_as_percent_of_the_mean_size": 3.9, "mean_absolute_difference_in_changes_between_members_as_percent_of_their_mean_size": 3.8}, "RPBE against r²SCAN+rVV10": {"on_each_member's_sign": {"agree": 3, "disagree": 0}, "on_each_pair's_order": {"agree": 3, "disagree": 0}, "mean_difference": 0.613, "mean_absolute_difference_as_percent_of_the_mean_size": 8.4, "mean_absolute_difference_in_changes_between_members_as_percent_of_their_mean_size": 9.5}}}]}